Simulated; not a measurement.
{"formula": "BaGe7P12", "space_group": "R-3", "property": "dielectric response", "method": {"name": "r²SCAN perturbation theory, at 0 K", "program": "dft", "known_error": "In our tests against measurements, in r²SCAN, electronic permittivities of main-group and closed-shell compounds were typically 4% too high (65 crystals), and static ones under 20 were 4% off (85, mostly measured at room temperature)."}, "notes": ["In our tests on crystals that have gaps under 1.5 eV and no Pb or Bi, the electronic permittivity was up to 40% off.", "The indices and the reflectance, at normal incidence, hold well below the gap and above the vibrations, and the polarisability is by Clausius and Mossotti's relation. A single permittivity is a mean over directions, and the single index and the reflectance follow from the mean electronic permittivity. The principal indices are listed lowest first, and the birefringence is their spread.", "Tensors have x along a and y in the plane of a and b, and a Born tensor is that of the atom at its site's listed position, with a row for each direction of the field. An element's sites are numbered in the structure's order.", "The listed frequencies are harmonic, at Γ and transverse, with each degenerate set given once. Stability away from Γ wasn't calculated.", "The remaining notes are on the crystal's structure and ground state.", "The gap in r²SCAN is typically 20 to 30% too narrow, by our tests."], "caution": "Some of these results are doubtful; see the notes after them.", "structure": {"cell": {"a": 12.728, "c": 9.342}, "sites": [["Ba", "3a", 0, 0, 0], ["Ge", "3b", 0, 0, 0.5], ["Ge", "18f", 0.0296, 0.4284, 0.0461], ["P", "18f", 0.0047, 0.5701, 0.7062], ["P", "18f", 0.067, 0.8945, 0.6815]], "relaxed_in": "r²SCAN", "starting_structure": "a calculated one from the Open Quantum Materials Database"}, "values": {"static_permittivity": 15.9, "electronic_permittivity": 11.4, "ionic_permittivity": 4.59, "refractive_index": 3.37, "principal_refractive_indices": [3.196, 3.453, 3.453], "birefringence": 0.257, "reflectance_below_the_gap": 0.294, "electronic_polarisability_Å3_per_formula_unit": 80.9, "static_permittivity_tensor": [[17.1, 0, 0], [0, 17.1, 0], [0, 0, 13.7]], "electronic_permittivity_tensor": [[11.9, 0, 0], [0, 11.9, 0], [0, 0, 10.2]], "born_charges_e": [{"site": "Ba", "mean": 3.35, "tensor": [[3.07, -0.04, 0], [0.04, 3.07, 0], [0, 0, 3.9]]}, {"site": "Ge1", "mean": 3.52, "tensor": [[3.86, 0.39, 0], [-0.39, 3.86, 0], [0, 0, 2.84]]}, {"site": "Ge2", "mean": 1.32, "tensor": [[1.61, 0.43, 0.49], [0.36, 1.12, 0.25], [0.46, 0.58, 1.24]]}, {"site": "P1", "mean": -1.08, "tensor": [[-1.51, -0.09, -0.13], [0.02, -0.99, 0.26], [-0.31, 0.19, -0.74]]}, {"site": "P2", "mean": -1.39, "tensor": [[-0.85, 0.02, -0.16], [0.09, -1.68, 0.17], [0.06, -0.12, -1.63]]}], "infrared_active_frequencies_cm-1": [47, 70, 94, 100, 108, 125, 137, 160, 189, 192, 222, 252, 317, 326, 350, 367, 387, 390, 435, 438], "permittivity_that_each_adds": [1.7, 0.44, 0.05, 0.06, 0.01, 0.47, 0.12, 0.17, 0.16, 0.58, 0.15, 0.28, 0.05, 0.01, 0.22, 0.03, 0.07, 0.01, 0.01, 0.0], "other_optical_frequencies_cm-1": [97, 125, 139, 149, 176, 178, 231, 243, 252, 260, 328, 331, 362, 362, 385, 397, 439, 441], "highest_polar_longitudinal_frequency_cm-1": 438}, "ground_state": {"method": "r²SCAN", "program": "dft", "energy_above_hull_meV_per_atom": 0, "magnetic_order": "none"}, "notes_on_the_results": {"notes": ["The k-mesh may be coarse for the vibrations. It wasn't refined further, since a small error in their forces would change the static permittivity by under 4%.", "The least direct gap is only 1.39 eV in r²SCAN, whose gaps are usually too narrow, so the electronic permittivity and the figures that grow with it may be too large. In our tests r²SCAN's ε∞ was 7% above measurement in GaAs, but 29% in Cu₂O, whose band edge has d states.", "Of the 4.59 that the ions add to the mean permittivity, 1.70 comes from the vibration at 47 cm⁻¹ (kinetic energy 85% Ba and 10% Ge), 0.58 from that at 192 cm⁻¹ (60% P and 39% Ge) and 0.47 from that at 125 cm⁻¹ (82% Ge and 18% P). The polar vibrations' mean frequency, weighted by what each adds and taken over inverse squares, is 70 cm⁻¹.", "The lowest optical vibration's kinetic energy is 85% Ba and 10% Ge, and the highest one's 100% P.", "The structure's symmetry forbids piezoelectricity."]}, "run_times": {"this_property": ["r²SCAN DFPT Γ-point phonons, permittivity and Born charges with their ground state (20 atoms, 4×4×4 k-mesh, further k-points of its own for the field's response): 89 s on 16 vCPUs (AMD EPYC)."]}}